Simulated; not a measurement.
{"formula": "LaScZn2Al2", "space_group": "P-3m1", "property": "orbital make-up of the electronic states", "method": {"name": "r²SCAN, with Löwdin's projections of the states", "program": "our DFT code", "known_error": "In our tests on 61 crystals, our DFT code and VASP agreed within 0.05 eV on a centre and 1 point on a share nine times in ten, but another choice of orbitals often changes a share by 10 to 60% of itself, and typically moves a centre by 0.1 eV, or by 0.3 for an early metal's d and 0.7 for a metal's p."}, "notes": ["Our DFT code projects the states on free atoms' orbitals, made orthogonal by Löwdin's method, and our own script averages over energy, so counts and shares are approximate.", "A shell's centre is the mean energy of the middle 80% of its filled states, over all its element's atoms, and its marks are the means around their 10% and 90% points. Its count includes its share of the bonds, so a formally empty shell has one too.", "In our tests against measurement (in arXiv:1505.05245 and arXiv:2007.11150), r²SCAN put the d states of Zn and Cd 1.6 to 3.2 eV too high.", "Energies are from the Fermi level, and states are counted down to −12 eV, or −17 for La 5d, Sc 3d, Zn 3d and Al 3p. A shell may have gaps between its marks, so its centre is a mean and needn't be a level. Weight in a distant band can pull a mark far out, and the centre too.", "Densities of states are of both spins, and are converged to about 5%, except beside narrow peaks and in dips. Those at the Fermi level are averaged over about 0.1 eV, so beside a steep edge they take in its tail.", "The rest of the states lies in shells that aren't named, such as most elements' outer s, or in no orbital, as between the atoms. Most metals' empty p shells aren't projected on, so their neighbours' counts and shares take in part of that weight.", "The d shells of La and Sc are wide enough to take in part of the neighbours' states, so their weight in the filled states and at the Fermi level can be too high.", "The f shell of La is empty in the free atom, so its count is mixed in from other states, and its weight in the filled states and at the Fermi level depends much on the projection."], "caution": "The crystal's structure or ground state is in some doubt; see the notes after the results.", "structure": {"cell": {"a": 4.418, "c": 7.394}, "sites": [["La", "1a", 0, 0, 0], ["Sc", "1b", 0, 0, 0.5], ["Zn", "2d", "1/3", "2/3", 0.3056], ["Al", "2d", "1/3", "2/3", 0.7067]], "relaxed_in": "r²SCAN", "starting_structure": "a calculated one from the Alexandria database"}, "values": {"filled_shells": {"La 5d": {"electrons_per_atom": 2.4, "centre_eV": -1.56, "lower_mark_eV": -5.3, "upper_mark_eV": -0.2}, "La 4f": {"electrons_per_atom": 0.1, "centre_eV": -1.39, "lower_mark_eV": -4.4, "upper_mark_eV": -0.2}, "Sc 3d": {"electrons_per_atom": 2.0, "centre_eV": -1.82, "lower_mark_eV": -5.4, "upper_mark_eV": -0.2}, "Zn 3d": {"electrons_per_atom": 9.9, "centre_eV": -7.41, "lower_mark_eV": -7.6, "upper_mark_eV": -7.2}, "Al 3p": {"electrons_per_atom": 2.9, "centre_eV": -2.18, "lower_mark_eV": -6.1, "upper_mark_eV": -0.6}}, "states_at_the_fermi_level_per_eV_per_atom": 0.53, "mean_states_per_eV_per_atom_in_ranges_from_the_fermi_level": {"−1.5 to 0 eV": 0.64, "−0.3 to 0 eV": 0.61, "0 to 0.3 eV": 0.5, "0 to 1.5 eV": 0.5}, "shares_at_the_fermi_level_percent": {"La 5d": 37, "Sc 3d": 27, "Al 3p": 21, "La 4f": 2, "Zn 3d": 1, "the rest": 12}, "states_at_the_fermi_level_per_eV_per_atom_of_its_element": {"La 5d": 1.19, "La 4f": 0.056, "Sc 3d": 0.86, "Zn 3d": 0.019, "Al 3p": 0.33}}, "ground_state": {"method": "r²SCAN", "program": "our DFT code", "energy_above_hull_meV_per_atom": 0, "magnetic_order": "ferromagnetic", "kind_of_order_is_decided_in_this_method": false}, "notes_on_the_results": {"notes": ["Within 1.5 eV of the Fermi level the density of states, per eV and atom and averaged over about 0.1 eV, is highest (0.92) at −1.05 eV. It stays above half of that from −1.83 to +0.23 eV, which reaches beyond those 1.5 eV. Within 1.5 eV of the Fermi level it is lowest (0.40) at +0.45 eV.", "The remaining notes are on the crystal's structure and ground state.", "DFT often gives a metal weak moments that the real one lacks, so this one's may not be real."]}, "run_times": {"this_property": ["Our DFT code, r²SCAN single point with density of states (6 atoms, 405 k-points, 2,601-point k-mesh for the density of states, spin-polarised): 23 s on 16 vCPUs (AMD EPYC)."]}}